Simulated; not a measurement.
{"formula": "GaAl2As3", "space_group": "Cc", "property": "vacancy", "of": {"defect": "Ga vacancy", "charge": 0}, "method": {"name": "r²SCAN supercell, relaxed in a fixed cell", "program": "dft", "known_error": "In 25 pure metals the vacancy's energy was 0.3 eV from the measured one on average and up to 1.1 eV off, and five vacancies other than O's in compounds with a gap were 0.2 to 1.1 eV too low; no alloy or metallic compound was checked, and of magnetic compounds only two oxides, whose O vacancies were 0.3 and 0.9 eV too high."}, "notes": ["It is in a supercell of 60 atoms that repeats every 11.3 Å.", "In the compound the chemical potential of Ga is at most its element's, and wherever it is lower, the vacancy costs less by as much.", "Only the neutral defect was calculated, though in a crystal with a gap a charged one may cost less.", "The remaining notes are on the crystal's structure and ground state.", "The gap in r²SCAN is typically 20 to 30% too narrow, by our tests."], "values": {"formation_energy_with_its_atom_put_in_its_element_eV": 4.16, "the_same_with_no_atom_moved_eV": 4.2, "element_as": "α-Ga (space group Cmce)", "change_of_net_moment_muB": 3.0}, "structure": {"cell": {"a": 6.948, "b": 12.043, "c": 6.948, "beta": 109.41}, "sites": [["Ga", "4a", 0, 0.0831, 0], ["Al", "4a", 0.0001, 0.2499, 0.4999], ["Al", "4a", 0.4993, 0.0834, 0.4999], ["As", "4a", 0.3745, 0.4166, 0.1248], ["As", "4a", 0.3749, 0.2501, 0.6251], ["As", "4a", 0.3752, 0.0834, 0.125]], "relaxed_in": "r²SCAN", "starting_structure": "a calculated one from the Alexandria database"}, "ground_state": {"method": "r²SCAN", "program": "dft", "energy_above_hull_meV_per_atom": 3, "magnetic_order": "none"}, "notes_on_the_results": {"notes": ["Relaxing moves the nearest atoms: 4 As by 0.07 Å inwards on average.", "The crystal's gap in r²SCAN is 1.79 eV, and the vacancy leaves 3.0 empty states in it, about 0.4 eV above the valence band (from 0.2 to 0.7 eV in this cell).", "A learned potential (PET-OMat) gave DFT its first guess, and found no other low minimum by pushing the atoms around this vacancy. Eight further starting structures for DFT had a new bond between two of the vacancy's anions, or one anion moved into the empty site. Those gave no clearly lower form. Also relaxed: the same site from a starting structure with an anion in the empty site, 0.62 eV higher (its largest move is As's 2.32 Å, its shortest new contact is As–As at 2.50 Å and its highest filled level lies about 0.8 eV above the valence band); the same site from a starting structure with an anion in the empty site, 0.68 eV higher (its largest move is As's 2.30 Å, its shortest new contact is As–As at 2.49 Å and its highest filled level lies about 1.1 eV above the valence band); the same site from a starting structure with an anion in the empty site, 0.85 eV higher (its largest move is As's 2.30 Å, its shortest new contact is As–As at 2.50 Å and its highest filled level lies about 0.9 eV above the valence band); the same site from a starting structure with an anion in the empty site, 0.92 eV higher."]}, "run_times": {"this_property": ["The learned potential PET-OMat, relaxations of a supercell with a vacancy (59 atoms, 1 defect position): 27 s on 16 vCPUs (Intel Xeon).", "r²SCAN relaxation in a fixed cell, 9 runs (6 k-points): from 34 s (59 atoms, 5 steps) to 1.8 min (59 atoms, spin-polarised, 6 steps) on 16 vCPUs, summing to 9.3 min.", "r²SCAN relaxation in a fixed cell, 8 runs (59 atoms, 6 k-points): from 93 s (7 steps) to 3.3 min (8 steps) on 4 vCPUs, summing to 18 min.", "r²SCAN relaxation in a fixed cell, 2 runs (59 atoms, 6 k-points, spin-polarised): 6 s (6 steps) and 7 s (7 steps) on one H100 GPU.", "r²SCAN single point, 14 runs (59 atoms, spin-polarised): from 24 s (6 k-points) to 89 s (15 k-points) on 16 vCPUs, summing to 12 min.", "r²SCAN single point, 14 runs: from 7 s (12 atoms, 30 k-points) to 10 min (59 atoms, 6 k-points, spin-polarised) on 4 vCPUs, summing to 38 min.", "r²SCAN single point, 4 runs (59 atoms, 6 k-points, spin-polarised): 4 to 5 s each on one H100 GPU, summing to 18 s.", "Together these used 9.5 vCPU-hours and 31 s of an H100.", "Its runs, timed or not, include those on the perfect crystal, but not any shared ones behind its element's energy."]}}